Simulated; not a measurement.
{"material": "amorphous Ge₂₆Te₃₉Se₃₅", "nominal_atomic_percent": {"Ge": 26.0, "Se": 35.0, "Te": 39.0}, "how_its_cells_were_made": "A learned potential (a NEP) cooled 6 melts of about 100 atoms (starting temperature 1200 K) at 0.7 K/ps, under 0.3 GPa, and another, PET-MAD, annealed them. VASP, in r²SCAN+rVV10 without spin, then relaxed each glass's atoms and volume at 0 K. The melts were cooled under a load, which was chosen to bring six trial glasses near their measured densities. So fast a quench leaves more disorder than a real glass has, and the composition may really crystallise or unmix.", "cell": "Number 6 of 6. One cell's values scatter about the glass's.", "atoms_in_the_cell": {"Ge": 26, "Se": 35, "Te": 39}, "structure": {"method": "A learned potential's quench, last relaxed in r²SCAN+rVV10 by our DFT code.", "cubic_cell_side_angstrom": 14.889, "positions_angstrom": {"Ge": [[13.2, 12.77, 1.76], [5.37, 11.1, 8.04], [6.65, 4.21, 13.67], [12.97, 12.12, 10.28], [5.08, 2.47, 12.88], [13.14, 6.93, 13.33], [10.75, 9.64, 7.44], [11.24, 14.79, 14.3], [4.24, 5.43, 11.52], [6.53, 10.32, 1.27], [13.12, 10.35, 7.28], [2.85, 6.1, 4.82], [2.39, 12.18, 1.83], [4.37, 13.65, 6.32], [2.06, 1.33, 7.72], [4.68, 7.07, 7.9], [9.78, 2.33, 8.65], [4.28, 11.58, 13.57], [1.81, 3.73, 13.86], [14.45, 10.83, 4.5], [5.22, 7.99, 2.8], [13.55, 5.24, 0.98], [7.88, 9.63, 4.88], [8.62, 1.26, 13.34], [10.19, 13.02, 9.07], [14.64, 4.22, 6.82]], "Se": [[0.27, 3.39, 12.1], [12.14, 4.88, 13.99], [10.34, 0.16, 12.13], [8.87, 3.6, 13.12], [4.45, 4.37, 5.01], [13.45, 12.37, 6.03], [13.16, 10.54, 2.55], [3.32, 6.91, 9.91], [3.1, 6.97, 2.6], [6.32, 8.83, 8.19], [6.46, 12.52, 6.44], [1.04, 1.03, 5.56], [4.4, 13.52, 2.1], [14.26, 10.38, 9.34], [9.26, 0.53, 0.66], [3.03, 5.75, 13.55], [6.38, 12.15, 14.68], [14.42, 12.79, 12.02], [14.45, 7.37, 0.39], [12.39, 13.88, 8.74], [10.73, 11.54, 10.89], [3.33, 13.65, 12.86], [5.18, 10.37, 3.25], [4.27, 3.18, 10.76], [14.26, 8.86, 5.82], [2.93, 10.43, 0.26], [3.31, 1.95, 14.35], [9.35, 11.58, 7.35], [6.07, 8.13, 0.53], [6.39, 6.14, 12.25], [4.4, 0.85, 7.55], [3.06, 7.88, 6.39], [11.49, 8.63, 12.86], [3.11, 11.92, 7.51], [13.13, 1.25, 14.85]], "Te": [[6.3, 4.13, 1.36], [12.76, 5.89, 7.49], [10.72, 2.83, 2.18], [0.4, 5.29, 4.53], [11.56, 12.27, 14.71], [12.46, 14.75, 3.29], [6.32, 0.24, 12.76], [0.72, 3.65, 1.31], [8.42, 0.06, 9.09], [8.9, 10.67, 2.37], [10.04, 2.82, 6.05], [9.32, 7.89, 13.96], [5.7, 4.69, 7.26], [6.27, 11.89, 10.39], [8.8, 4.9, 2.11], [14.61, 7.03, 11.19], [0.6, 13.85, 1.05], [7.02, 7.14, 4.39], [13.66, 1.86, 6.33], [14.26, 10.63, 13.36], [12.1, 5.06, 3.17], [8.07, 14.5, 3.98], [10.28, 8.32, 5.29], [8.53, 6.32, 7.86], [1.33, 8.97, 12.4], [8.23, 4.27, 9.68], [10.09, 8.26, 1.66], [3.17, 13.2, 10.24], [12.13, 2.4, 9.86], [2.09, 10.88, 4.05], [10.47, 13.61, 4.88], [1.8, 3.87, 8.36], [10.07, 8.12, 9.46], [12.05, 5.1, 10.06], [0.9, 14.67, 9.52], [3.88, 0.06, 4.11], [14.58, 1.02, 12.67], [5.0, 9.87, 11.75], [7.56, 2.04, 5.38]]}}, "density": {"method": "The volume that VASP's r²SCAN+rVV10 gave after the learned potential's quench.", "known_error": "It was about 4% under the measured density in 32 chalcogenide glasses and films.", "g_per_cm3": 4.84}, "thermal_conductivity": {"method": "Calculated by the harmonic theory of Allen and Feldman, in r²SCAN+rVV10 without spin, by our plane-wave PAW DFT code. That relaxed the cell's atoms again at its volume, to 0.003 eV/Å, and found its force constants by perturbation theory, at 300 eV and Γ. They were interpolated to 4×4×4 wavevectors, with the long-ranged forces of the Born charges. A mode's diffusivity sums its couplings to the others by the heat flux, and we gave that sum's delta function a Gaussian's standard deviation of 0.33 meV, which is four spacings of the lower half of the modes. The modes have Bose–Einstein statistics, and the structure is frozen at every temperature. Anharmonicity, the long free paths of sound waves, any electrons' heat and a film's interfaces are left out.", "known_error": "It usually reads low, and it failed its check on changes. For about 35 chalcogenide glasses and films at room temperature, it gave a median of about 0.75 of the measured value, and 0.6 to 1.15 for eight in ten. Most bulk selenides read about 0.7, as did Ge₂Sb₂Te₅, the best-measured film, while one laboratory's films and two Te-rich glasses mostly read high. It followed the changes among bulk Ge–Ga–Se glasses, but among like tellurides it did worse than assuming none. Other temperatures are unchecked, and many such glasses soften or crystallise below 600 K.", "at_300_k_w_per_m_k": 0.126, "along_x_y_and_z_at_300_k_w_per_m_k": [0.129, 0.118, 0.131], "by_temperature_w_per_m_k": {"100 K": 0.117, "150 K": 0.122, "200 K": 0.124, "250 K": 0.125, "300 K": 0.126, "400 K": 0.126, "500 K": 0.127, "600 K": 0.127}}, "dielectric_response": {"method": "Perturbation theory in r²SCAN+rVV10 by our DFT code, on one shifted k-point, with the ions' part from the harmonic modes at Γ. One soft mode can dominate that part in a cell.", "known_error": "These weren't checked against measurements, and defect levels in a quenched cell's gap can inflate them. In 99 chalcogenide cells the electronic constant was a median 6% above that of a method in VASP, and the static one 9%. In this cell, the program warned that the k-points may be too few for this response.", "electronic_dielectric_constant": 9.17, "static_dielectric_constant": 13.1, "mean_born_charges_e": {"Ge": 2.26, "Se": -1.37, "Te": -0.27}}, "run_times": ["r²SCAN+rVV10 relaxation, perturbation theory with a field and Allen–Feldman sums in our DFT code (100 atoms): 2,843 s on 16 vCPUs (AMD EPYC)."]}